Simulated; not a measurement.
{"formula": "Pb2Ac2O7", "space_group": "Fd-3m", "property": "effective masses", "method": {"name": "r²SCAN without spin–orbit coupling or phonons, as the bare bands' conductivity masses, averaged over each edge's carriers at 300 K", "program": "The DFT code and BoltzTraP2 26.3.1", "known_error": "In our tests against HSE06 with spin–orbit coupling, r²SCAN's mean masses were 8% off for the electrons of 12 semiconductors and 13% off for the holes of nine, which were mostly too light."}, "notes": ["The distance to the next band is the least at one k-point, among the states within 0.1 eV of the edge.", "Spin–orbit coupling on its heavy atoms can change the masses markedly.", "The remaining notes are on the crystal's structure and ground state.", "The gap in r²SCAN is typically 20 to 30% too narrow, by our tests."], "values": {"electron_mass_mₑ": 0.29, "electron_density_of_states_mass_mₑ": 0.28, "effective_density_of_conduction_states_at_300_K_per_cm3": 3.7e+18, "conduction_bottom_at": "Γ", "distance_to_the_next_conduction_band_eV": 2.7, "hole_mass_mₑ": 2.1, "hole_density_of_states_mass_mₑ": 4.8, "effective_density_of_valence_states_at_300_K_per_cm3": 2.6e+20, "valence_top_at": "Γ", "distance_to_the_next_valence_band_eV": 0.0}, "structure": {"origin_choice": 2, "cell": {"a": 11.219}, "sites": [["Pb", "16c", 0, 0, 0], ["Ac", "16d", 0.5, 0.5, 0.5], ["O", "8b", 0.375, 0.375, 0.375], ["O", "48f", 0.3346, 0.125, 0.125]], "relaxed_in": "r²SCAN", "starting_structure": "a calculated one from the Alexandria database"}, "ground_state": {"method": "r²SCAN", "program": "dft", "energy_above_hull_meV_per_atom": 0, "magnetic_order": "none"}, "notes_on_the_results": {"notes": ["Three bands meet at the valence top, to within 5 meV."]}, "run_times": {"this_property": ["r²SCAN single point with band energies (22 atoms, 3×3×3 k-mesh, bands at 16 k-points): 24 s on 4 vCPUs (Intel Xeon).", "r²SCAN single point with band energies, 5 runs (22 atoms, 3×3×3 k-mesh): from 13 s (bands at 33 k-points) to 94 s (bands at 320 k-points) on 16 vCPUs (Intel Xeon), summing to 4.1 min.", "BoltzTraP2, band interpolation and Boltzmann transport (22 atoms, 5 bands, 191 irreducible k-points): 6 s on 4 vCPUs (AMD EPYC).", "Together these used 68 vCPU-minutes."]}}